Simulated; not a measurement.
{"formula": "CrFe2Ir9", "space_group": "P4/mmm", "property": "Bader charges", "method": {"name": "r²SCAN, with Bader's analysis of the density", "program": "our DFT code", "known_error": "In our tests on over 100 crystals, our DFT code's and VASP's mean charges of an element differed by 0.01 e in the median, and by about 0.3 e at most, in perchlorates, where our DFT code's match a calculation with all the electrons."}, "notes": ["A Bader charge is not an oxidation state: in a salt it's usually smaller, and in an alloy it also counts how the atoms share the space.", "Our own script averages the atoms' charges, and gives any maximum of the density on a bond between two like atoms of a non-metal or metalloid to those atoms.", "Electrons between the atoms, as in an electride, count as an atom's unless the density has a maximum there.", "The values leave out spin–orbit coupling.", "The remaining notes are on the crystal's structure and ground state.", "r²SCAN puts the magnetic metals Cr, Fe and Co too low in energy beside many of their compounds, so one that has been made can seem unstable, most of all where that element is among its competing phases.", "r²SCAN can give a metal moments that are too large, or that the real one lacks, and can choose the wrong order."], "structure": {"cell": {"a": 3.81, "c": 11.398}, "sites": [["Cr", "1a", 0, 0, 0], ["Fe", "2g", 0, 0, 0.3372], ["Ir", "1c", 0.5, 0.5, 0], ["Ir", "2e", 0, 0.5, 0.5], ["Ir", "2h", 0.5, 0.5, 0.3323], ["Ir", "4i", 0, 0.5, 0.1649]], "relaxed_in": "r²SCAN", "starting_structure": "a calculated one from the Alexandria database"}, "values": {"mean_charges_e": {"Cr": 1.16, "Fe": 0.9, "Ir": -0.33}, "mean_basin_volumes_Å3": {"Cr": 8.6, "Fe": 9.1, "Ir": 15.4}}, "ground_state": {"method": "r²SCAN", "program": "our DFT code", "energy_above_hull_meV_per_atom": 24, "magnetic_order": "antiferromagnetic"}, "run_times": {"this_property": ["Our DFT code, r²SCAN single point with Bader charges (24 atoms, 324 k-points, spin-polarised): 61 s on 16 vCPUs (AMD EPYC)."]}}